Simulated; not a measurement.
{"formula": "ZrFe", "space_group": "Pm-3m", "property": "plasma frequency and Fermi velocity", "method": {"name": "r²SCAN", "program": "The DFT code and BoltzTraP2 26.3.1", "known_error": "In our tests on 28 metals, its plasma frequencies missed the measured ones by 13% in the median and were mostly too high, most of all in the magnets Fe and FeSn, at 1.7 and 2.6 times the measured."}, "notes": ["BoltzTraP2 interpolated the bands from 288 irreducible k-points. The sums over the Fermi surface are at 300 K, without spin–orbit coupling, averaged over magnetic domains. The plasma frequency is Drude's, unscreened. All electrons are taken to have one mean free path λ, which isn't calculated. Correlations that make electrons heavier are left out.", "These are the figures of the magnetic order that is given, and can change much with that order.", "The remaining notes are on the crystal's structure and ground state.", "r²SCAN puts the magnetic metals Cr, Fe and Co too low in energy beside many of their compounds, so one that has been made can seem unstable, most of all where that element is among its competing phases.", "r²SCAN can give a metal moments that are too large, or that the real one lacks, and can choose the wrong order."], "caution": "The crystal's structure or ground state is in some doubt; see the notes after the results.", "values": {"plasma_frequency_eV": 3.87, "rms_fermi_velocity_1e5_m_per_s": 4.48, "resistivity_times_mean_free_path_1e-16_ohm_m2": 16.3}, "structure": {"cell": {"a": 3.185}, "sites": [["Zr", "1a", 0, 0, 0], ["Fe", "1b", 0.5, 0.5, 0.5]], "relaxed_in": "r²SCAN", "starting_structure": "a calculated one from the Open Quantum Materials Database"}, "ground_state": {"method": "r²SCAN", "program": "dft", "energy_above_hull_meV_per_atom": 119, "magnetic_order": "antiferromagnetic"}, "notes_on_the_results": {"notes": ["On their own k-mesh, these sums have 0.46 states per eV and atom at the Fermi level.", "The remaining notes are on the crystal's structure and ground state.", "In its magnetic order, a distortion strains the crystal by up to 1.0%, which is averaged out in the structure that is given."]}, "run_times": {"this_property": ["r²SCAN single point with band energies, 3 runs (4 atoms, 3,456 k-points, spin-polarised): from 11 s (bands at 126 k-points) to 15 s (bands at 320 k-points) on 16 vCPUs (AMD EPYC), summing to 39 s.", "BoltzTraP2, band interpolation and Boltzmann transport, 2 runs (4 atoms, 10 bands): 10 s (126 irreducible k-points) and 10 s (288 irreducible k-points) on 4 vCPUs (AMD EPYC).", "Together these used 12 vCPU-minutes."]}}